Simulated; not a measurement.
{"step": "Mo(CH3)F5* + H* → MoF5* + CH4*", "face": "Mo(321)", "about": "Part of a network of reactions for the thermal atomic layer deposition of Mo on itself. The slab was cut from the crystal at rev-vdW-DF2's lattice (a = 3.149 Å), and is 8.2 Å thick, with its lowest 45% of atoms held. It has narrow (110) terraces, between close-packed steps. In rev-vdW-DF2's tests of this slab with Cl, CO and an adatom, a finer k-mesh than the energies' moved an energy of adsorption by up to 0.02 eV (0.9%), a wider cell (where the site was the same) by 0.010 eV (0.5%), and more held layers by 0.007 eV (0.4%), where the percentages are of those energies' mean size.", "method": "Plane-wave PAW DFT in our DFT code. rev-vdW-DF2 made the structures and vibrations, from starts that learned potentials proposed, and r²SCAN+rVV10, optB88-vdW and RPBE are single points on those structures. optB88-vdW is close kin to rev-vdW-DF2, so their agreement shows little, and RPBE has no dispersion, so it binds large fragments too weakly. A star marks what is adsorbed. Each fragment is alone in its cell on a clean face, where a film that grows is crowded and rough. Energies are electronic, with no zero-point energy unless they say so. The slab is Mo66, with its lowest 30 atoms held, in a cell of 1.11 nm² by 25 Å, with a dipole correction. Its k-mesh is 2×2 shifted for structures and 3×3 for energies, which are extrapolated from a Gaussian smearing of 0.2 eV. Each energy had a search for lower electronic states. rev-vdW-DF2's also tested for a magnet, and the other methods have spin only where it found one. Reactants and products are each at their lowest found, and apart, from runs that aren't among those timed here. For a metal complex that any cycle doses, a whole silane, H2, O2, O3 and N2O, that is only among the forms in which it lands from the gas.", "search": "The learned potential PET-MAD began 36 scans and 80 guesses with the bonds half made, and refined the lowest.", "known_errors": ["Against 9 binding energies of H, O and small molecules on Ru, Rh and Ir, derived from measurements, the mean absolute error was 0.33 eV (29% of the mean size) in rev-vdW-DF2, 0.49 (43%) in r²SCAN+rVV10, 0.33 (29%) in optB88-vdW and 0.29 (25%) in RPBE. In rev-vdW-DF2, all of them were too strong. RPBE's error is mostly that of NH₃ and two alkanes, which it binds too weakly or not at all. In rev-vdW-DF2, 7 differences between them of over 0.2 eV (0.61 on average) were 25% off, and 100% had the right sign. So rev-vdW-DF2 missed our pass mark (0.2 eV and 25%, with differences under 50% off and 85% right in sign). Trends between faces are barely tested. No measured case had a halogen, a precursor or a large ligand, or was on Mo or a compound.", "In all 26 whole reactions that were checked against tabulated enthalpies (of metal halides, carbonyls and RuO₄), all four methods put the way from the gaseous precursor to the film too far uphill, by a mean 1.6 to 1.9 eV a molecule (47% to 57% of the mean size). Their spread doesn't show this error, and how it's shared among the steps is unknown.", "A random 162 steps were searched again on PET-MAD alone, about three times as hard and from another seed. In rev-vdW-DF2 its top was over 0.1 eV lower (about 14% of a typical barrier) in 24, and that much higher in 11. Only 10 of the lower ones were converged saddles that lead to the products, and those were at most 0.5 eV lower.", "As a test of the program alone, VASP made r²SCAN+rVV10 single points on the same structures for 1099 steps of smaller fragments without spin. Its barriers differed from our DFT code's by a mean 0.004 eV (0.6% of their mean size), and by at most 0.03."], "outcome": "Its barrier is unknown, which doesn't show that the step is slow. The search with the potential found no path from these reactants to these products.", "reaction_energy_eV": {"rev-vdW-DF2": -0.73, "r²SCAN+rVV10": -0.65, "optB88-vdW": -0.76, "RPBE": -1.06, "range": "0.41 eV, 51% of their mean size (0.11 eV without RPBE)", "signs": "agree"}, "run_times": ["a search for a fragment's poses with the learned potential PET-MAD (76 atoms): 635 s on 16 vCPUs (AMD EPYC).", "a search for a step's saddles with the learned potential PET-MAD (77 atoms): 1,732 s on 16 vCPUs (AMD EPYC)."]}